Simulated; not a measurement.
{"formula": "Ca2MgWO6", "space_group": "C2/m", "property": "spin–orbit splittings at the band edges", "method": {"name": "r²SCAN with spin–orbit coupling", "program": "dft", "known_error": "In our tests on 11 semiconductors with no atom heavier than tellurium, r²SCAN's split-off energies were typically 5% under the measured ones (in Carrier and Wei, arXiv:cond-mat/0403409), while its gaps are usually too narrow, and its spin splittings have had only one test against measurement (Sakano et al., arXiv:1205.3005)."}, "notes": ["The bands, and so the gap, were made self-consistent with spin–orbit coupling, with no atom moved.", "The crystal has an inversion, which with time reversal keeps every level twofold, so no band's spins are split.", "Coordinates of k are in the reciprocal axes of the conventional cell.", "The remaining notes are on the crystal's structure and ground state.", "In a wide-gap oxide of Ti, V, Nb, Ta, Mo or W, the gap in r²SCAN is typically 0 to 15% below the measured edge of absorption, by our tests."], "structure": {"cell": {"a": 9.448, "b": 5.486, "c": 5.484, "beta": 125.19}, "sites": [["Ca", "4i", 0.2497, 0, 0.733], ["Mg", "2a", 0, 0, 0], ["W", "2d", 0, 0.5, 0.5], ["O", "4i", 0.2617, 0, 0.1664], ["O", "8j", 0.052, 0.2562, 0.312]], "relaxed_in": "r²SCAN", "starting_structure": "a calculated one from the Alexandria database"}, "values": {"r²SCAN_gap_without_the_coupling_eV": 3.64, "r²SCAN_gap_with_the_coupling_eV": 3.58, "valence_top_at": "zone-boundary point k = (1, 0, 0)", "conduction_bottom_at": "Γ", "valence_spin_splitting_meV": 0, "valence_spin_splitting_coefficient_α_eV_Å": 0, "conduction_spin_splitting_meV": 0, "conduction_spin_splitting_coefficient_α_eV_Å": 0}, "ground_state": {"method": "r²SCAN", "program": "dft", "energy_above_hull_meV_per_atom": 19, "magnetic_order": "none"}, "notes_on_the_results": {"notes": ["Without the coupling, neither edge is a threefold level that lies clear of the other bands, so no split-off energy is given.", "The remaining notes are on the crystal's structure and ground state.", "The crystal lies 19 meV per atom above another structure of this formula, a measured one (COD 2013468) in space group P2_1/c."]}, "run_times": {"this_property": ["r²SCAN+SOC single point with band energies (10 atoms, 72 k-points, with a search for the band edges over many further k-points): 9 s on 16 vCPUs (AMD EPYC)."]}}